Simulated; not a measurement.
{"formula": "Rh2PtCu", "space_group": "R3m", "property": "optical response and colour of a metal", "method": {"name": "r²SCAN", "program": "dft", "known_error": "In our tests on 21 metals, its reflectance near 633 nm missed the measured one by 4 percentage points in the median, but by 19 to 28 in copper, TiN and AuAl₂, and in an earlier test by 38 in VN."}, "notes": ["The spectrum is that of independent particles, without local fields or spin–orbit coupling. The free electrons' damping isn't calculated, but taken as 0.1 eV. The transitions between bands are smeared by 0.1 eV, and their lifetimes, which would smooth peaks and dips, are left out.", "A reflectance is a flat surface's at normal incidence, and the colour is that of its mirror reflection in daylight. They and ε are means over polarisations. The film is free-standing and has that mean ε, and the sunlight is AM1.5G. The sphere is far smaller than the wavelength, and a value for a range is a mean over photon energy.", "r²SCAN puts the filled d bands of Cu too high, so any transitions from them begin too low, in a true metal by some tenths of an eV.", "The lowest plasmon is taken as the first energy at which ε₁ rises through zero with an ε₂ under 2, or under 5 if that zero is sharp."], "values": {"unscreened_plasma_energy_of_free_electrons_eV": 6.76, "least_unscreened_plasma_energy_over_polarisations_eV": 5.2, "polarisation_of_plasmon_and_onset": "across c", "lowest_plasmon_eV": null, "interband_onset_eV": null, "reflectance_percent": {"450 nm": 72, "550 nm": 74, "633 nm": 76, "650 nm": 77}, "permittivity_at_633_nm": {"ε1": -22, "ε2": 23}, "interband_ε2": {"0.5 eV": 225, "0.75 eV": 125, "1 eV": 66, "1.25 eV": 40, "1.5 eV": 33, "2 eV": 22, "3 eV": 13, "5 eV": 4.5}, "plasmonic_quality_−ε1/ε2_at_633_nm": 0.95, "colour_CIELAB": {"L*": 89, "a*": 0, "b*": 1, "C*": 1}, "sunlight_absorbed_by_an_opaque_piece_percent": 20, "daylight_through_a_10_nm_film_percent": 15, "width_of_hyperbolic_range_eV": 0.0, "absorption_of_a_small_sphere_in_water_um2_per_um3": {"400 to 700 nm": 9.6, "700 to 1350 nm": 1.8}, "mean_interband_ε2_from_800_to_2500_nm": 85}, "structure": {"cell": {"a": 2.699, "c": 26.046}, "sites": [["Rh", "3a", 0, 0, 0], ["Rh", "3a", 0, 0, 0.2513], ["Pt", "3a", 0, 0, 0.496], ["Cu", "3a", 0, 0, 0.7472]], "relaxed_in": "r²SCAN", "starting_structure": "a calculated one from the Alexandria database"}, "ground_state": {"method": "r²SCAN", "program": "dft", "energy_above_hull_meV_per_atom": 73, "magnetic_order": "none"}, "notes_on_the_results": {"notes": ["The free electrons' plasma energy is 6.76 eV (7.4 across c and 5.2 along c). The plasmon is given for light polarised across c, where the crystal conducts best. That polarisation's ε₁ first rises through zero at 8.66 eV, but with an ε₂ of 2.6 that is too damped to count as a plasmon. With such a loss a zero counts only if its width is under a fifth of its energy, and this one's width is 5.48 eV. That polarisation has no plasmon up to 24 eV.", "For light polarised across c, the ε₂ of the transitions between bands is already over 1 at 0.3 eV, the lowest energy that is looked at, so no onset is given.", "At 633 nm, depending on the polarisation, it reflects 77% across c and 75% along c, a contrast of 2 points.", "The absorption of a small sphere of it in water has no strong, clear peak between 0.5 and 5 eV, but rises to 115 μm² per μm³ by 5 eV. The sphere's plasmon needs ε₁ near −3.5 and a small ε₂."]}, "run_times": {"this_property": ["r²SCAN single point with independent-particle optics (4 atoms, 1,024 k-points, 71 bands, k·p interpolation between the k-points): 73 s on 4 vCPUs (Intel Xeon)."]}}